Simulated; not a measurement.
{"formula": "C16H18ClNO", "space_group": "P-1", "property": "electric field gradients and quadrupole couplings", "method": {"name": "r²SCAN+rVV10", "program": "dft", "known_error": "In our tests on 74 crystals, 83 quadrupole couplings of various elements lay typically 10% from the measured ones, and within 25% four times in five, though small ones can be far off."}, "notes": ["The gradients are for atoms at rest. Vzz is the tensor's principal value of largest size. A coupling is the size of eQVzz/h, for the isotope's tabulated quadrupole moment Q (Stone, IAEA, INDC(NDS)-0833, 2021). A site's number counts its element's sites in the structure's order.", "Our tests had no ²H, and no ¹⁴N in a molecule. Where water or a CH₃, NH₃ or NH₄ group turns, a measured coupling is an average, and can be far smaller.", "The remaining notes are on the crystal's structure and ground state.", "In a crystal of molecules, the gap in r²SCAN+rVV10 was typically 35 to 45% narrower than by G₀W₀ in our tests."], "caution": "Some of these results are doubtful; see the notes after them.", "values": {"sites": {"C1": {"Vzz_1e21_V_per_m2": 2.1, "asymmetry": 0.95}, "C2": {"Vzz_1e21_V_per_m2": 2.84, "asymmetry": 0.19}, "C3": {"Vzz_1e21_V_per_m2": -3.54, "asymmetry": 0.75}, "C4": {"Vzz_1e21_V_per_m2": 3.2, "asymmetry": 0.27}, "C5": {"Vzz_1e21_V_per_m2": 3.16, "asymmetry": 0.15}, "C6": {"Vzz_1e21_V_per_m2": 3.04, "asymmetry": 0.19}, "C7": {"Vzz_1e21_V_per_m2": 3.03, "asymmetry": 0.09}, "C8": {"Vzz_1e21_V_per_m2": 1.3, "asymmetry": 0.82}, "C9": {"Vzz_1e21_V_per_m2": 2.84, "asymmetry": 0.4}, "C10": {"Vzz_1e21_V_per_m2": 2.9, "asymmetry": 0.35}, "C11": {"Vzz_1e21_V_per_m2": 0.55, "asymmetry": 0.09}, "C12": {"Vzz_1e21_V_per_m2": -0.34, "asymmetry": 0.71}, "C13": {"Vzz_1e21_V_per_m2": -0.41, "asymmetry": 0.85}, "C14": {"Vzz_1e21_V_per_m2": -0.33, "asymmetry": 0.38}, "C15": {"Vzz_1e21_V_per_m2": -0.35, "asymmetry": 0.69}, "C16": {"Vzz_1e21_V_per_m2": -0.34, "asymmetry": 0.95}, "H1": {"Vzz_1e21_V_per_m2": 2.9, "asymmetry": 0.06, "isotope": "2H", "quadrupole_coupling_size_MHz": 0.2, "highest_NQR_line_MHz": 0.153}, "H2": {"Vzz_1e21_V_per_m2": 2.87, "asymmetry": 0.06, "isotope": "2H", "quadrupole_coupling_size_MHz": 0.198, "highest_NQR_line_MHz": 0.152}, "H3": {"Vzz_1e21_V_per_m2": 2.89, "asymmetry": 0.07, "isotope": "2H", "quadrupole_coupling_size_MHz": 0.2, "highest_NQR_line_MHz": 0.153}, "H4": {"Vzz_1e21_V_per_m2": 2.65, "asymmetry": 0.08, "isotope": "2H", "quadrupole_coupling_size_MHz": 0.183, "highest_NQR_line_MHz": 0.141}, "H5": {"Vzz_1e21_V_per_m2": 2.64, "asymmetry": 0.03, "isotope": "2H", "quadrupole_coupling_size_MHz": 0.183, "highest_NQR_line_MHz": 0.138}, "H6": {"Vzz_1e21_V_per_m2": 2.91, "asymmetry": 0.07, "isotope": "2H", "quadrupole_coupling_size_MHz": 0.201, "highest_NQR_line_MHz": 0.154}, "H7": {"Vzz_1e21_V_per_m2": 2.72, "asymmetry": 0.02, "isotope": "2H", "quadrupole_coupling_size_MHz": 0.188, "highest_NQR_line_MHz": 0.142}, "H8": {"Vzz_1e21_V_per_m2": 2.7, "asymmetry": 0.02, "isotope": "2H", "quadrupole_coupling_size_MHz": 0.187, "highest_NQR_line_MHz": 0.141}, "H9": {"Vzz_1e21_V_per_m2": 2.79, "asymmetry": 0.02, "isotope": "2H", "quadrupole_coupling_size_MHz": 0.193, "highest_NQR_line_MHz": 0.146}, "H10": {"Vzz_1e21_V_per_m2": 2.75, "asymmetry": 0.03, "isotope": "2H", "quadrupole_coupling_size_MHz": 0.19, "highest_NQR_line_MHz": 0.144}, "H11": {"Vzz_1e21_V_per_m2": 2.74, "asymmetry": 0.02, "isotope": "2H", "quadrupole_coupling_size_MHz": 0.19, "highest_NQR_line_MHz": 0.143}, "H12": {"Vzz_1e21_V_per_m2": 2.75, "asymmetry": 0.02, "isotope": "2H", "quadrupole_coupling_size_MHz": 0.19, "highest_NQR_line_MHz": 0.143}, "H13": {"Vzz_1e21_V_per_m2": 2.76, "asymmetry": 0.03, "isotope": "2H", "quadrupole_coupling_size_MHz": 0.191, "highest_NQR_line_MHz": 0.144}, "H14": {"Vzz_1e21_V_per_m2": 2.73, "asymmetry": 0.03, "isotope": "2H", "quadrupole_coupling_size_MHz": 0.189, "highest_NQR_line_MHz": 0.143}, "H15": {"Vzz_1e21_V_per_m2": 2.72, "asymmetry": 0.02, "isotope": "2H", "quadrupole_coupling_size_MHz": 0.188, "highest_NQR_line_MHz": 0.142}, "H16": {"Vzz_1e21_V_per_m2": 2.92, "asymmetry": 0.18, "isotope": "2H", "quadrupole_coupling_size_MHz": 0.201, "highest_NQR_line_MHz": 0.16}, "H17": {"Vzz_1e21_V_per_m2": 2.74, "asymmetry": 0.01, "isotope": "2H", "quadrupole_coupling_size_MHz": 0.19, "highest_NQR_line_MHz": 0.143}, "H18": {"Vzz_1e21_V_per_m2": 2.67, "asymmetry": 0.03, "isotope": "2H", "quadrupole_coupling_size_MHz": 0.184, "highest_NQR_line_MHz": 0.139}, "O": {"Vzz_1e21_V_per_m2": -11.9, "asymmetry": 0.49, "isotope": "17O", "quadrupole_coupling_size_MHz": 7.38, "highest_NQR_line_MHz": 2.12}, "N": {"Vzz_1e21_V_per_m2": -6.9, "asymmetry": 0.27, "isotope": "14N", "quadrupole_coupling_size_MHz": 3.41, "highest_NQR_line_MHz": 2.79}, "Cl": {"Vzz_1e21_V_per_m2": 34.6, "asymmetry": 0.17, "Vzz_axis": "towards a neighbouring C", "isotope": "35Cl", "quadrupole_coupling_size_MHz": 68.4, "highest_NQR_line_MHz": 34.4}}}, "structure": {"cell": {"a": 8.439, "b": 9.134, "c": 9.644, "alpha": 105.24, "beta": 105.01, "gamma": 102.03}, "sites": [["C", "2i", -0.0101, 0.0452, 0.2362], ["C", "2i", 0.019, 0.3242, 0.2809], ["C", "2i", 0.0499, 0.9077, 0.1862], ["C", "2i", 0.0721, 0.1923, 0.2295], ["C", "2i", 0.1175, 0.6873, 0.6628], ["C", "2i", 0.1482, 0.9655, 0.7081], ["C", "2i", 0.2019, 0.8334, 0.6592], ["C", "2i", 0.18, 0.8964, 0.1328], ["C", "2i", 0.2516, 0.7585, 0.0853], ["C", "2i", 0.3137, 0.9948, 0.0897], ["C", "2i", 0.3312, 0.6893, 0.2039], ["C", "2i", 0.3769, 0.36, 0.5866], ["C", "2i", 0.4418, 0.5927, 0.1445], ["C", "2i", 0.4338, 0.8135, 0.3605], ["C", "2i", 0.487, 0.2631, 0.527], ["C", "2i", 0.4789, 0.4836, 0.7432], ["H", "2i", 0.0856, 0.4378, 0.2777], ["H", "2i", 0.1577, 0.5833, 0.6226], ["H", "2i", 0.2145, 0.0784, 0.7041], ["H", "2i", 0.1778, 0.2031, 0.1847], ["H", "2i", 0.1623, 0.6626, -0.0178], ["H", "2i", 0.3107, 0.8448, 0.6188], ["H", "2i", 0.2241, 0.6075, 0.2155], ["H", "2i", 0.2639, 0.2798, 0.5922], ["H", "2i", 0.3274, 0.4174, 0.5058], ["H", "2i", 0.3642, 0.5017, 0.0345], ["H", "2i", 0.3511, 0.8782, 0.4032], ["H", "2i", 0.4109, 0.1724, 0.4161], ["H", "2i", 0.3979, 0.5493, 0.7878], ["H", "2i", 0.419, 0.4275, 0.2666], ["H", "2i", 0.4096, 0.658, 0.4919], ["H", "2i", 0.467, 0.8564, -0.0012], ["H", "2i", 0.4642, 0.0988, 0.6508], ["H", "2i", 0.4555, 0.3283, 0.8753], ["O", "2i", 0.3564, 0.13, 0.086], ["N", "2i", 0.3762, 0.8705, 0.0502], ["Cl", "2i", 0.0618, 0.2701, 0.7998]], "relaxed_in": "r²SCAN+rVV10", "starting_structure": "a measured one from the Crystallography Open Database"}, "ground_state": {"method": "r²SCAN+rVV10", "program": "dft", "energy_above_hull_meV_per_atom": 195, "magnetic_order": "none"}, "notes_on_the_results": {"notes": ["By Löwdin's projections, Cl's p orbital along the axis of Vzz holds 1.29 electrons, and the two across it 1.93 each on average. These counts move charge from anions to cations, so they compare only between sites with like neighbours, and to about 0.03 electron. In our tests such counts followed large changes of a gradient, but not always those of about 10%.", "Where the asymmetry is near 1, Vzz's sign and axis say little.", "The remaining notes are on the crystal's structure and ground state.", "Its volume ends 8% smaller than in the measured structure from which it began. The calculation leaves out thermal and zero-point expansion."]}, "run_times": {"this_property": ["r²SCAN+rVV10 single point with electric field gradients (74 atoms, 80 k-points): 51 s on 16 vCPUs (Intel Xeon).", "r²SCAN+rVV10 single point (74 atoms, 80 k-points): 85 s on 16 vCPUs (Intel Xeon).", "Together these used 36 vCPU-minutes."]}}